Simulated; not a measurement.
{"formula": "RbKNbF6", "space_group": "P-31c", "property": "effective masses", "method": {"name": "r²SCAN without spin–orbit coupling or phonons, as the bare bands' conductivity masses, averaged over each edge's carriers at 300 K", "program": "The DFT code and BoltzTraP2 26.3.1", "known_error": "Our tests don't cover masses that fail their checks, or that are from a gap under 0.1 eV."}, "notes": ["Carrier masses, by BoltzTraP2 on the DFT code's bands in r²SCAN without spin–orbit coupling, whose gap is 0.96 eV. They are averaged over the carriers in all of a band edge's valleys at 300 K, with one relaxation time. Below, k is in the reciprocal axes of the conventional cell. The figures in these notes are only a guide, and aren't given as values.", "Values are capped at 50 mₑ. A heavier mass is only rough, and the interpolation's noise can make it far too light.", "The remaining notes are on the crystal's structure and ground state.", "r²SCAN can choose the wrong magnetic order, or give one to a crystal that really has none."], "caution": "Some of these results are doubtful; see the notes after them.", "values": {"electron_mass_mₑ": null, "hole_mass_mₑ": null}, "structure": {"cell": {"a": 6.552, "c": 9.453}, "sites": [["Rb", "2b", 0, 0, 0], ["K", "2c", "1/3", "2/3", 0.25], ["Nb", "2d", "2/3", "1/3", 0.25], ["F", "12i", 0.0726, 0.4074, 0.6417]], "relaxed_in": "r²SCAN", "starting_structure": "a calculated one from the Alexandria database"}, "ground_state": {"method": "r²SCAN", "program": "dft", "energy_above_hull_meV_per_atom": 39, "magnetic_order": "ferromagnetic", "kind_of_order_is_decided_in_this_method": false}, "notes_on_the_results": {"notes": ["Electrons, whose edge lies at M: 310 mₑ in the ab plane and 480 along c, with a harmonic mean of 350. Their density-of-states mass, that of one band with both spins which would hold as many carriers as all their valleys do, is 37.9 mₑ. At the edge's own wavevector, the next band of its spin lies 0.01 eV higher. Among the states within 0.1 eV of the edge, that vertical distance falls to zero. The other spin's edge lies about 0.42 eV higher.", "Holes, whose edge lies at a point near k = (0.33, 0.33, 0.34): 39.3 mₑ in the ab plane and 3500 along c, with a harmonic mean of 59. Their band comes within 0.02 eV of that edge at M, where the gap counts as direct. Their density-of-states mass, that of one band with both spins which would hold as many carriers as all their valleys do, is 24.0 mₑ. Two bands of one spin meet at the edge, to within 5 meV. The other spin's edge lies about 5.39 eV lower.", "These masses aren't settled, since they fail our usual checks: the electrons' interpolated slopes are too far from the calculated ones.", "The remaining notes are on the crystal's structure and ground state.", "The magnetic order is undecided, since the lowest states are too close to rank with confidence.", "Without a U, the gap in r²SCAN of a compound with moments on an open d shell can be several times too narrow."]}, "run_times": {"this_property": ["r²SCAN single point with band energies, 7 runs (18 atoms, 144 k-points, spin-polarised): from 13 s (bands at 1 k-point) to 45 s (bands at 320 k-points) on 16 vCPUs, summing to 2.9 min.", "BoltzTraP2, band interpolation and Boltzmann transport (18 atoms, 10 bands, 32 irreducible k-points): 7 s on 4 vCPUs (AMD EPYC).", "Together these used 47 vCPU-minutes."]}}